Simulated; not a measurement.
{"formula": "V2WO6", "space_group": "P4_2/mnm", "property": "effective masses", "method": {"name": "r²SCAN+U without spin–orbit coupling or phonons, as the bare bands' conductivity masses, averaged over each edge's carriers at 300 K", "program": "The DFT code and BoltzTraP2 26.3.1"}, "notes": ["A carrier's mass is the harmonic mean over directions.", "The distance to the next band is the least at one k-point, among the states within 0.1 eV of the edge.", "Spin–orbit coupling on its heavy atoms can change the masses markedly.", "The moments are held in their order, which a real crystal may have lost at 300 K. Another order, even of nearly the same energy, can halve or double a heavy mass.", "These masses can depend strongly on the U, and with the same U two codes differed by a quarter in one of our tests. Real carriers in such a crystal may hop as small polarons, which are left out.", "The remaining notes are on the crystal's structure and ground state.", "In our tests on oxides, the gap in r²SCAN with a U missed measured ones by 0.5 eV on average, and was about as often too wide as too narrow.", "r²SCAN+U can choose the wrong magnetic order, or give one to a crystal that really has none."], "caution": "Some of these results are doubtful; see the notes after them.", "structure": {"cell": {"a": 4.627, "c": 8.962}, "sites": [["V", "4e", 0, 0, 0.3346], ["W", "2a", 0, 0, 0], ["O", "4f", 0.2924, 0.2924, 0], ["O", "8j", 0.3025, 0.3025, 0.3408]], "relaxed_in": "r²SCAN+U (U = 1 eV on V and 3 eV on W)", "starting_structure": "a measured one from the Crystallography Open Database"}, "values": {"electron_mass_mₑ": 2.3, "electron_masses_by_direction_mₑ": {"in the ab plane": 1.9, "along c": 4.2}, "electron_density_of_states_mass_mₑ": 2.3, "effective_density_of_conduction_states_at_300_K_per_cm3": 8.7e+19, "conduction_bottom_at": "Z", "distance_to_the_next_conduction_band_of_its_spin_eV": 0.04, "hole_mass_mₑ": 5.2, "hole_masses_by_direction_mₑ": {"in the ab plane": 3.9, "along c": 16}, "hole_density_of_states_mass_mₑ": 9.7, "effective_density_of_valence_states_at_300_K_per_cm3": 7.5e+20, "valence_top_at": "Z", "distance_to_the_next_valence_band_of_its_spin_eV": 0.0}, "ground_state": {"method": "r²SCAN+U", "program": "dft", "energy_above_hull_meV_per_atom": 0, "magnetic_order": "antiferromagnetic"}, "notes_on_the_results": {"notes": ["Two bands of one spin meet at the valence top.", "HSE06 puts the conduction bottom at Γ, so the electrons' masses may differ from these.", "The gap of these bands, 0.98 eV, is well under HSE06's, 2.20, but HSE06 can overstate the gaps of such compounds, so either may be the nearer.", "The remaining notes are on the crystal's structure and ground state.", "One compound that might be among its lowest competing phases, W₂₅O₇₃ (from the Materials Project, space group P2/c, with 196 atoms in its primitive cell), went uncalculated, so the energy above the hull may be too low."], "on_the_method": {"known_error": "We have no test on magnets or on bands as narrow as its holes', whose masses depend strongly on the functional and the U, and whose real carriers often hop as small polarons."}}, "run_times": {"this_property": ["r²SCAN+U single point with band energies, 5 runs (18 atoms, 192 k-points, spin-polarised): from 35 s (bands at 40 k-points) to 1.9 min (bands at 320 k-points) on 16 vCPUs, summing to 6.6 min.", "BoltzTraP2, band interpolation and Boltzmann transport (18 atoms, 14 bands, 371 irreducible k-points): 7 s on 4 vCPUs (AMD EPYC).", "Together these used 1.8 vCPU-hours."]}}